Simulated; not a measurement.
{"layers_of": "H", "formula": "H", "series": "Only the coverage changes.", "face": "IrAl(110)", "about": "Part of a network of reactions for the thermal atomic layer deposition of IrAl on itself. The slab was cut from the crystal at rev-vdW-DF2's lattice (a = 3.006 Å), and is 6.5 Å thick, with its lowest 50% of atoms held and Al and Ir outermost. In rev-vdW-DF2 it had the lowest surface energy, by only 1 to 3%, of 8 endings of 5 low-index faces that aren't polar, each in its smallest cell, at chemical potentials midway between those of the film's equilibria with its two neighbouring solids. In rev-vdW-DF2's tests of this slab with Cl, CO and an adatom, a finer k-mesh than the energies' moved an energy of adsorption by up to 0.04 eV (2.2%), a wider cell (where the site was the same) by 0.02 eV (1.0%), and more held layers by 0.08 eV (4.1%), where the percentages are of those energies' mean size.", "method": "Plane-wave PAW DFT in our DFT code. rev-vdW-DF2 made the structures and vibrations, from starts that learned potentials proposed, and r²SCAN+rVV10, optB88-vdW and RPBE are single points on those structures. optB88-vdW is close kin to rev-vdW-DF2, so their agreement shows little. RPBE has no dispersion, so it binds large fragments too weakly, to the slab and to each other. A star marks what is adsorbed. Energies are electronic, with no zero-point energy unless they say so. PET-MAD ran with D3 dispersion. The slab is Al32Ir32, with its lowest 32 atoms held, in a cell of 1.02 nm² by 22.5 Å, with a dipole correction. Its k-mesh is 2×2 shifted for structures and 3×3 for energies, which are extrapolated from a Gaussian smearing of 0.2 eV. Each energy had a search for lower electronic states. rev-vdW-DF2's also tested for a magnet, and the other methods have spin only where it found one. Each layer is the lowest that was found with every copy whole and touching the slab, and with no atom of the slab over about 1.8 Å from its site. It has to repeat with the cell, so an order that doesn't fit is missed. Copies may not come within bonding distance, of about 1.25 single bonds, except by metal, Si or B atoms, or as bare P. Nothing here tests a layer against breaking up, or against a compound of the film.", "known_errors": ["Against 9 binding energies of H, O and small molecules on Ru, Rh and Ir, derived from measurements, the mean absolute error was 0.33 eV (29% of the mean size) in rev-vdW-DF2, 0.49 (43%) in r²SCAN+rVV10, 0.33 (29%) in optB88-vdW and 0.29 (25%) in RPBE. In rev-vdW-DF2, all of them were too strong. RPBE's error is mostly that of NH₃ and two alkanes, which it binds too weakly or not at all. In rev-vdW-DF2, 7 differences between them of over 0.2 eV (0.61 on average) were 25% off, and 100% had the right sign. So rev-vdW-DF2 missed our pass mark (0.2 eV and 25%, with differences under 50% off and 85% right in sign). Trends between faces are barely tested. No measured case had a halogen, a precursor or a large ligand, or was on Mo or a compound.", "Against the 7 densest layers seen in vacuum on Ru and Rh, the mean absolute error was 0.10 of a layer (17% of the mean size) in rev-vdW-DF2, 0.14 (23%) in r²SCAN+rVV10, 0.10 (17%) in optB88-vdW and 0.08 (14%) in RPBE. Ours end where one more molecule binds by under 30 kT, partly at assumed temperatures, and Cl's and Br's were 56% and 31% too dense in rev-vdW-DF2, though slow sticking may limit the measured ones. Against 2 measured falls of binding with coverage on Ru, the mean absolute error was 0.18 eV (41% of the mean size) in rev-vdW-DF2, 0.15 (34%) in r²SCAN+rVV10, 0.18 (40%) in optB88-vdW and 0.07 (16%) in RPBE. So rev-vdW-DF2 met our pass mark (20% in the layers, and 0.2 eV and 50% in the falls). No measured case was of a large ligand, or on Mo or a compound.", "For 42 random fragments and faces, a search twice as long from another seed differed by 0.010 eV a copy on average over 216 counts (4% of their mean change with coverage), and 0.24 at worst, where no atom of the slab had moved by over 0.8 Å. Where one had, it was 0.037 eV a copy on average over 69 counts (11% of their mean change with coverage), and 0.23 at worst.", "In 54 random cases with no spin in the narrower cells, VASP's r²SCAN+rVV10 gave the changes in a copy's mean energy with coverage within 0.011 eV of this program's on average (2.4% of their mean size), and 0.05 eV at worst."], "search": "At each count the learned potential PET-MAD began 64 to 80 relaxations, of ordered and random arrangements and of changes to the lowest. Another learned potential also ranked the lowest, with short anneals. DFT relaxed up to 4 of each count, and a lower one may exist.", "reaction": "½ H2(g) → H*", "how_to_read": "A further copy's energy is the mean for those added since the row before. Structures have z from the clean slab's highest atom. Only the last listed copy vibrates, with everything else still, and it needn't be a typical one.", "clean_face_in_rev-vdW-DF2": {"sides_Å": [[10.41, 0.0], [-3.47, 9.82]], "repeats_of_its_smallest_cell": 8, "work_function_eV": 5.22, "highest_atoms_Å": "Al 6.94 6.14 -2.25; Al 1.74 6.14 -2.25; Al 5.21 3.68 -2.25; Al 8.68 1.23 -2.25; Al 0.00 3.68 -2.25; Al 3.47 1.23 -2.25; Al 3.47 8.59 -2.25; Al -1.74 8.59 -2.25; Ir 4.34 6.14 -2.33; Ir -0.87 6.14 -2.33; Ir 2.60 3.68 -2.33; Ir 6.08 1.23 -2.33; Ir 7.81 3.68 -2.33; Ir 0.87 1.23 -2.33; Ir 0.87 8.59 -2.33; Ir 6.08 8.59 -2.33; Al 5.21 7.36 0.00; Al 0.00 7.36 0.00; Al 3.47 4.91 0.00; Al 6.94 2.45 0.00; Al -1.73 4.91 0.00; Al 1.74 2.45 0.00; Al 5.21 0.00 0.00; Al 0.00 0.00 0.00; Ir 6.08 4.91 -0.25; Ir 0.87 4.91 -0.25; Ir 4.34 2.45 -0.24; Ir 7.81 0.00 -0.24; Ir -0.87 2.45 -0.24; Ir 2.60 0.00 -0.24; Ir 2.60 7.36 -0.25; Ir -2.60 7.36 -0.25"}, "layers": [{"copies": 1, "per_nm²": 1.0, "each_further_copy_eV": {"rev-vdW-DF2": -0.62, "r²SCAN+rVV10": -0.73, "optB88-vdW": -0.58, "RPBE": -0.52, "range": "0.21 eV, 34% of their mean size (0.15 eV without RPBE)", "signs": "agree"}, "in_rev-vdW-DF2": {"copies_by_their_bonds": {"H to 1 Ir": 1}, "bonds_to_the_slab_Å": {"H–Ir": "1.62"}, "mean_bader_charge_e": -0.11, "work_function_eV": 5.19, "largest_move_of_a_slab_atom_Å": 0.09, "the_last_copy's_wavenumbers_cm-1": "139 495 2039", "structure_Å": "H 0.82 4.94 1.46"}}, {"copies": 4, "per_nm²": 3.9, "each_further_copy_eV": {"rev-vdW-DF2": -0.7, "r²SCAN+rVV10": -0.85, "optB88-vdW": -0.65, "RPBE": -0.6, "range": "0.25 eV, 36% of their mean size (0.20 eV without RPBE)", "signs": "agree"}, "mean_of_all_copies_eV": {"rev-vdW-DF2": -0.68, "r²SCAN+rVV10": -0.82, "optB88-vdW": -0.63, "RPBE": -0.58}, "in_rev-vdW-DF2": {"copies_by_their_bonds": {"H to 1 Ir": 4}, "bonds_to_the_slab_Å": {"H–Ir": "1.62"}, "to_the_nearest_other_copy_Å": "4.25", "mean_bader_charge_e": -0.12, "work_function_eV": 5.05, "largest_move_of_a_slab_atom_Å": 0.07, "the_last_copy's_wavenumbers_cm-1": "251 483 2017", "structure_Å": "H 2.90 -0.21 1.39; H -0.57 2.24 1.39; H 6.37 4.70 1.39; H 2.90 7.15 1.39"}}, {"copies": 6, "per_nm²": 5.9, "each_further_copy_eV": {"rev-vdW-DF2": -0.61, "r²SCAN+rVV10": -0.72, "optB88-vdW": -0.56, "RPBE": -0.5, "range": "0.22 eV, 37% of their mean size (0.16 eV without RPBE)", "signs": "agree"}, "mean_of_all_copies_eV": {"rev-vdW-DF2": -0.66, "r²SCAN+rVV10": -0.79, "optB88-vdW": -0.61, "RPBE": -0.55}, "in_rev-vdW-DF2": {"copies_by_their_bonds": {"H to 1 Ir": 6}, "bonds_to_the_slab_Å": {"H–Ir": "1.63"}, "to_the_nearest_other_copy_Å": "3.10", "mean_bader_charge_e": -0.14, "work_function_eV": 5.11, "largest_move_of_a_slab_atom_Å": 0.09, "the_last_copy's_wavenumbers_cm-1": "257 511 1997", "structure_Å": "H 2.14 0.22 1.36; H 1.32 4.59 1.35; H 3.89 2.77 1.35; H -0.51 2.09 1.36; H 5.72 5.27 1.36; H 3.07 7.15 1.36"}}, {"copies": 8, "per_nm²": 7.8, "each_further_copy_eV": {"rev-vdW-DF2": -0.57, "r²SCAN+rVV10": -0.7, "optB88-vdW": -0.53, "RPBE": -0.46, "range": "0.24 eV, 42% of their mean size (0.17 eV without RPBE)", "signs": "agree"}, "mean_of_all_copies_eV": {"rev-vdW-DF2": -0.64, "r²SCAN+rVV10": -0.77, "optB88-vdW": -0.59, "RPBE": -0.53}, "in_rev-vdW-DF2": {"copies_by_their_bonds": {"H to 1 Ir": 8}, "bonds_to_the_slab_Å": {"H–Ir": "1.63"}, "to_the_nearest_other_copy_Å": "3.01", "mean_bader_charge_e": -0.15, "work_function_eV": 5.13, "largest_move_of_a_slab_atom_Å": 0.09, "the_last_copy's_wavenumbers_cm-1": "304 557 1988", "structure_Å": "H 3.09 7.02 1.32; H -0.38 2.11 1.32; H 5.59 5.26 1.33; H 2.11 0.35 1.33; H 7.32 7.71 1.32; H 4.83 9.47 1.32; H 1.36 4.56 1.33; H 3.85 2.80 1.33"}}, {"copies": 12, "per_nm²": 11.7, "each_further_copy_eV": {"rev-vdW-DF2": -0.53, "r²SCAN+rVV10": -0.72, "optB88-vdW": -0.46, "RPBE": -0.43, "range": "0.29 eV, 54% of their mean size (0.26 eV without RPBE)", "signs": "agree"}, "mean_of_all_copies_eV": {"rev-vdW-DF2": -0.6, "r²SCAN+rVV10": -0.75, "optB88-vdW": -0.55, "RPBE": -0.49}, "in_rev-vdW-DF2": {"copies_by_their_bonds": {"H to 1 Ir": 12}, "bonds_to_the_slab_Å": {"H–Ir": "1.62 to 1.63"}, "to_the_nearest_other_copy_Å": "2.00 to 3.12", "mean_bader_charge_e": -0.18, "work_function_eV": 4.78, "largest_move_of_a_slab_atom_Å": 0.12, "the_last_copy's_wavenumbers_cm-1": "252 612 2032", "structure_Å": "H 3.41 6.79 1.15; H 8.72 3.04 1.16; H 1.78 7.95 1.16; H 4.51 2.33 1.41; H -2.43 7.24 1.41; H 1.78 0.58 1.16; H 5.25 5.49 1.16; H 6.89 4.34 1.15; H -0.06 9.25 1.15; H 4.51 9.70 1.41; H -0.06 1.88 1.15; H 1.04 4.79 1.41"}}, {"copies": 14, "per_nm²": 13.7, "each_further_copy_eV": {"rev-vdW-DF2": -0.42, "r²SCAN+rVV10": -0.63, "optB88-vdW": -0.35, "RPBE": -0.32, "range": "0.31 eV, 72% of their mean size (0.28 eV without RPBE)", "signs": "agree"}, "mean_of_all_copies_eV": {"rev-vdW-DF2": -0.58, "r²SCAN+rVV10": -0.73, "optB88-vdW": -0.52, "RPBE": -0.47}, "in_rev-vdW-DF2": {"copies_by_their_bonds": {"H to 1 Ir": 14}, "bonds_to_the_slab_Å": {"H–Ir": "1.62 to 1.64"}, "to_the_nearest_other_copy_Å": "2.01 to 3.04", "mean_bader_charge_e": -0.2, "work_function_eV": 4.36, "largest_move_of_a_slab_atom_Å": 0.17, "the_last_copy's_wavenumbers_cm-1": "228 621 2025", "structure_Å": "H 1.78 0.57 1.15; H 5.26 5.50 1.15; H 6.90 4.33 1.15; H -0.05 9.23 1.15; H -0.05 1.87 1.15; H 3.43 6.79 1.15; H 7.64 0.12 1.42; H 8.72 3.03 1.15; H 1.78 7.95 1.15; H 1.68 4.33 1.16; H 3.52 3.03 1.16; H 5.17 1.87 1.15; H 0.04 5.50 1.15; H -2.43 7.24 1.42"}}, {"copies": 16, "per_nm²": 15.6, "each_further_copy_eV": {"rev-vdW-DF2": -0.07, "r²SCAN+rVV10": -0.22, "optB88-vdW": 0.0, "RPBE": 0.05, "range": "0.27 eV, of values near zero (0.22 eV without RPBE)", "signs": "differ, but only by RPBE's"}, "mean_of_all_copies_eV": {"rev-vdW-DF2": -0.51, "r²SCAN+rVV10": -0.67, "optB88-vdW": -0.45, "RPBE": -0.41}, "in_rev-vdW-DF2": {"copies_by_their_bonds": {"H to 1 Ir": 16}, "bonds_to_the_slab_Å": {"H–Ir": "1.64"}, "to_the_nearest_other_copy_Å": "2.03", "mean_bader_charge_e": -0.22, "work_function_eV": 3.89, "largest_move_of_a_slab_atom_Å": 0.18, "the_last_copy's_wavenumbers_cm-1": "527 680 1955", "structure_Å": "H -0.04 9.23 1.14; H 6.98 0.59 1.14; H 0.04 5.49 1.15; H 5.17 9.23 1.14; H 1.70 4.32 1.14; H 5.17 1.87 1.14; H -1.78 6.78 1.14; H 1.77 0.59 1.14; H 5.25 5.50 1.14; H 3.51 3.04 1.14; H 6.98 7.95 1.14; H 6.90 4.32 1.14; H -0.04 1.87 1.14; H 8.72 3.04 1.14; H 3.43 6.78 1.15; H 1.77 7.95 1.14"}}, {"copies": 18, "per_nm²": 17.6, "each_further_copy_eV": {"rev-vdW-DF2": 0.56, "r²SCAN+rVV10": 0.63, "optB88-vdW": 0.5, "RPBE": 0.67, "range": "0.17 eV, 29% of their mean size (0.13 eV without RPBE)", "signs": "agree"}, "mean_of_all_copies_eV": {"rev-vdW-DF2": -0.39, "r²SCAN+rVV10": -0.53, "optB88-vdW": -0.35, "RPBE": -0.29}, "in_rev-vdW-DF2": {"copies_by_their_bonds": {"H to 1 Ir": 16, "H to 1 Al": 2}, "bonds_to_the_slab_Å": {"H–Al": "1.62", "H–Ir": "1.63 to 1.64"}, "to_the_nearest_other_copy_Å": "1.97 to 2.19", "mean_bader_charge_e": -0.26, "work_function_eV": 4.77, "largest_move_of_a_slab_atom_Å": 0.44, "the_last_copy_is_bonded": "H to 1 Ir", "the_last_copy's_wavenumbers_cm-1": "517 684 1952", "structure_Å": "H 1.89 8.00 1.14; H 5.22 5.46 1.12; H 7.00 7.99 1.12; H 1.75 0.55 1.12; H 5.05 1.82 1.14; H 6.94 2.45 2.06; H 0.00 7.36 2.06; H 6.98 0.46 1.14; H -1.89 6.73 1.14; H 1.73 4.36 1.12; H 6.91 4.44 1.14; H 3.53 3.08 1.12; H 8.83 3.09 1.14; H 0.03 5.37 1.14; H -0.04 9.35 1.14; H -1.75 -0.55 1.12; H -0.06 1.83 1.12; H 3.41 6.74 1.12"}}, {"copies": 22, "per_nm²": 21.5, "each_further_copy_eV": {"rev-vdW-DF2": 0.64, "r²SCAN+rVV10": 0.63, "optB88-vdW": 0.66, "RPBE": 0.8, "range": "0.17 eV, 25% of their mean size (0.03 eV without RPBE)", "signs": "agree"}, "mean_of_all_copies_eV": {"rev-vdW-DF2": -0.2, "r²SCAN+rVV10": -0.31, "optB88-vdW": -0.16, "RPBE": -0.09}, "in_rev-vdW-DF2": {"copies_by_their_bonds": {"H to 1 Ir": 16, "H to 1 Al": 4, "H to 2 Ir": 2}, "bonds_to_the_slab_Å": {"H–Al": "1.60 to 1.62", "H–Ir": "1.63 to 1.77"}, "to_the_nearest_other_copy_Å": "1.90 to 2.22", "mean_bader_charge_e": -0.28, "work_function_eV": 5.12, "largest_move_of_a_slab_atom_Å": 0.48, "the_last_copy_is_bonded": "H to 1 Al", "the_last_copy's_wavenumbers_cm-1": "592 677 1693", "structure_Å": "H -0.03 1.95 1.11; H -1.88 6.79 1.09; H 7.03 0.50 1.10; H -0.09 9.32 1.10; H 8.82 3.03 1.09; H 6.89 2.49 1.91; H 0.05 7.33 1.91; H 3.58 7.05 1.11; H 5.45 5.72 1.11; H 1.49 4.10 1.11; H 3.36 2.77 1.11; H -0.16 5.22 1.12; H 4.97 1.59 1.12; H 1.97 8.23 1.12; H 7.10 4.60 1.12; H 5.24 3.66 0.64; H 1.70 6.16 0.64; H 3.47 4.91 1.71; H 1.85 0.62 1.10; H 5.09 9.20 1.10; H -3.44 7.87 1.10; H 10.41 0.00 2.10"}}, {"copies": 24, "per_nm²": 23.5, "each_further_copy_eV": {"rev-vdW-DF2": 0.72, "r²SCAN+rVV10": 0.71, "optB88-vdW": 0.78, "RPBE": 0.89, "range": "0.18 eV, 23% of their mean size (0.07 eV without RPBE)", "signs": "agree"}, "mean_of_all_copies_eV": {"rev-vdW-DF2": -0.13, "r²SCAN+rVV10": -0.23, "optB88-vdW": -0.09, "RPBE": -0.01}, "in_rev-vdW-DF2": {"copies_by_their_bonds": {"H to 1 Ir": 13, "H to 1 Al": 5, "H to 1 Al and 1 Ir": 3, "H to 2 Ir": 3}, "bonds_to_the_slab_Å": {"H–Al": "1.60 to 2.00", "H–Ir": "1.62 to 1.77"}, "to_the_nearest_other_copy_Å": "1.87 to 2.20", "mean_bader_charge_e": -0.28, "work_function_eV": 5.28, "largest_move_of_a_slab_atom_Å": 0.38, "the_last_copy_is_bonded": "H to 2 Ir", "the_last_copy's_wavenumbers_cm-1": "709 1163 1371", "structure_Å": "H 5.35 5.51 1.10; H 5.00 9.02 1.08; H 1.53 4.10 1.11; H 6.81 7.67 1.10; H 1.73 9.84 1.91; H 6.94 0.35 1.14; H 0.01 7.36 1.69; H 3.48 2.92 1.09; H -0.07 5.28 1.09; H 6.88 4.38 1.07; H -0.01 9.49 1.14; H -0.01 0.00 1.73; H 8.66 1.25 0.59; H -1.97 6.53 1.10; H 5.07 1.93 1.09; H 6.99 2.42 1.82; H -1.76 8.59 0.62; H 0.08 2.10 1.09; H 1.96 0.86 1.08; H 8.88 3.26 1.09; H 3.42 4.93 1.97; H 3.62 7.02 1.10; H 1.99 8.05 1.12; H 1.78 6.11 0.61"}}], "denser_layers": "The search stopped at our limit of 24 copies a nm². The last rows may lie past any real saturation.", "whether_the_methods_agree_on_further_copies": {"margin_eV": 0.05, "on_each_member's_sign": {"agree": 9, "disagree": 0, "too_close_to_tell": 1}, "on_each_pair's_order": {"agree": 38, "disagree": 0, "too_close_to_tell": 7}}, "run_times": ["a search for a fragment's layers with the learned potential PET-MAD (88 atoms): 1,201 s on 16 vCPUs (AMD EPYC).", "anneals by molecular dynamics, and relaxations with a learned potential, and not DFT, 10 runs (65 to 88 atoms): 83 to 186 s each on one shared H100.", "relaxations with a learned potential, and not DFT, 10 runs (65 to 88 atoms): 1 to 2 s each on one shared H100.", "rev-vdW-DF2 relaxation of a slab in our DFT code, 39 runs (64 to 88 atoms): 18 to 104 s each on 16 vCPUs (AMD EPYC, Intel Xeon).", "rev-vdW-DF2 single point on a slab in our DFT code, with a search for lower electronic states, 12 runs (64 to 88 atoms): 18 to 271 s each on 16 vCPUs (AMD EPYC).", "r²SCAN+rVV10 single point on a slab in our DFT code, with a search for lower electronic states, 11 runs (64 to 88 atoms): 67 to 336 s each on 16 vCPUs (AMD EPYC, Intel Xeon).", "optB88-vdW single point on a slab in our DFT code, with a search for lower electronic states, 11 runs (64 to 88 atoms): 24 to 49 s each on 16 vCPUs (AMD EPYC).", "RPBE single point on a slab in our DFT code, with a search for lower electronic states, 11 runs (64 to 88 atoms): 18 to 39 s each on 16 vCPUs (AMD EPYC).", "rev-vdW-DF2 force constants of an adsorbate by finite differences in our DFT code, 10 runs (65 to 88 atoms): 62 to 101 s each on 16 vCPUs (AMD EPYC)."]}